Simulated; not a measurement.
{"formula": "MgSb4Te7", "space_group": "P-3m1", "property": "effective masses", "method": {"name": "r²SCAN+rVV10 without spin–orbit coupling or phonons, as the bare bands' conductivity masses, averaged over each edge's carriers at 300 K", "program": "The DFT code and BoltzTraP2 26.3.1", "known_error": "In our tests on two lead chalcogenides, of whose gaps spin–orbit coupling takes much, masses without it were about four times the measured ones or more."}, "notes": ["A carrier's mass is the harmonic mean over directions.", "The distance to the next band is the least at one k-point, among the states within 0.1 eV of the edge.", "The remaining notes are on the crystal's structure and ground state.", "Without spin–orbit coupling, a narrow gap in r²SCAN+rVV10 of a compound of Sb, Te, Hg or Tl can be too wide as well as too narrow.", "With spin–orbit coupling a gap in r²SCAN+rVV10 is usually too narrow, so it needn't be nearer the real one than the gap without."], "caution": "Some of these results are doubtful; see the notes after them.", "values": {"electron_mass_mₑ": 0.5, "electron_masses_by_direction_mₑ": {"in the ab plane": 0.38, "along c": 1.2}, "electron_density_of_states_mass_mₑ": 0.46, "effective_density_of_conduction_states_at_300_K_per_cm3": 7.9e+18, "conduction_bottom_at": "Γ", "distance_to_the_next_conduction_band_eV": 0.0, "hole_mass_mₑ": 0.2, "hole_masses_by_direction_mₑ": {"in the ab plane": 0.17, "along c": 0.34}, "hole_density_of_states_mass_mₑ": 0.18, "effective_density_of_valence_states_at_300_K_per_cm3": 1.9e+18, "valence_top_at": "Γ", "distance_to_the_next_valence_band_eV": 0.26}, "structure": {"cell": {"a": 4.283, "c": 24.042}, "sites": [["Mg", "1a", 0, 0, 0], ["Sb", "2d", "1/3", "2/3", 0.1529], ["Sb", "2d", "1/3", "2/3", 0.4178], ["Te", "1b", 0, 0, 0.5], ["Te", "2c", 0, 0, 0.2222], ["Te", "2d", "1/3", "2/3", 0.6527], ["Te", "2d", "1/3", "2/3", 0.9318]], "relaxed_in": "r²SCAN+rVV10", "starting_structure": "a calculated one, made by putting other elements into a structure from the Materials Project or the Crystallography Open Database and relaxing it with the learned potential PET-OMat"}, "ground_state": {"method": "r²SCAN+rVV10", "program": "dft", "energy_above_hull_meV_per_atom": 10, "magnetic_order": "none"}, "notes_on_the_results": {"notes": ["Spin–orbit coupling, which is left out, takes much of HSE06's gap, so the real masses may be far from these, and even several times lighter.", "Spin–orbit coupling may invert these bands, which would make these masses false."]}, "run_times": {"this_property": ["r²SCAN+rVV10 single point with band energies, 6 runs (12 atoms, 144 k-points): from 13 s (bands at 28 k-points) to 42 s (bands at 320 k-points) on 16 vCPUs (AMD EPYC), summing to 2.9 min.", "BoltzTraP2, band interpolation and Boltzmann transport (12 atoms, 6 bands, 448 irreducible k-points): 16 s on 4 vCPUs (Intel Xeon).", "Together these used 47 vCPU-minutes."]}}